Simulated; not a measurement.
{"formula": "C17H17ClN2O3", "space_group": "P-1", "property": "relaxed structure and formation energy", "method": {"name": "r²SCAN+rVV10", "program": "dft", "known_error": "On molecular and organic crystals with hydrogen in our tests, none with a Hubbard U, it put 14 formation energies 0.1 eV per atom below their measured enthalpies, and made volumes 5% too small, on average. Its competing phases and elements may have used any of our builds. Put on one zero, their energies agreed within 0.13 meV per atom in nine of ten, but about one magnetic run in fifty ended in another state."}, "notes": ["The hull is built from a list of measured and predicted phases of these elements, in the same method. Most of those were relaxed by a learned potential and then loosely by DFT, which in a few left the potential's cell as it was.", "The formation energy leaves out zero-point energy, which matters with so much hydrogen, and in our tests those of compounds rich in N–H bonds lay 0.06 to 0.19 eV per atom below their measured enthalpies.", "The cohesive energy is relative to free atoms, and not to free molecules.", "An organic compound can lie far above the hull and still keep, since its bonds change only over high barriers.", "The groups are judged by their atoms' distances, and leave out bonds to metals.", "A label such as C1 counts that element's sites, in the structure's order.", "The formation energy is relative to graphite, H₂ molecules, O₂ molecules, N₂ molecules and Cl₂ molecules.", "Our list of phases has no other structure of this formula, so none was compared.", "In a crystal of molecules, the gap in r²SCAN+rVV10 was typically 35 to 45% narrower than by G₀W₀ in our tests."], "caution": "Some of these results are doubtful; see the notes after them.", "structure": {"cell": {"a": 8.297, "b": 9.509, "c": 11.107, "alpha": 112.41, "beta": 97.36, "gamma": 106.4}, "sites": [["C", "2i", 0.0124, 0.4633, 0.2704], ["C", "2i", 0.1009, 0.9589, 0.3169], ["C", "2i", 0.0781, 0.1029, 0.6707], ["C", "2i", 0.1038, 0.5289, 0.8399], ["C", "2i", 0.1259, 0.2681, 0.6715], ["C", "2i", 0.1493, 0.6498, 0.9719], ["C", "2i", 0.1649, 0.3999, 0.8151], ["C", "2i", 0.1788, 0.8751, 0.6742], ["C", "2i", 0.1951, 0.0293, 0.665], ["C", "2i", 0.2527, 0.6448, 0.0776], ["C", "2i", 0.3127, 0.2299, 0.1803], ["C", "2i", 0.3006, 0.1063, 0.235], ["C", "2i", 0.2668, 0.3942, 0.922], ["C", "2i", 0.2786, 0.2976, 0.611], ["C", "2i", 0.311, 0.5158, 0.0527], ["C", "2i", 0.307, 0.4174, 0.5648], ["C", "2i", 0.3934, 0.2189, 0.6141], ["H", "2i", 0.0132, 0.2681, 0.6091], ["H", "2i", 0.0404, 0.3517, 0.2312], ["H", "2i", 0.0449, 0.533, 0.6456], ["H", "2i", 0.045, 0.8035, 0.661], ["H", "2i", 0.1001, 0.7486, 0.9914], ["H", "2i", 0.1368, 0.5654, 0.3114], ["H", "2i", 0.2083, 0.1826, 0.0887], ["H", "2i", 0.2378, 0.8042, 0.604], ["H", "2i", 0.3079, 0.3419, 0.2556], ["H", "2i", 0.2855, 0.7403, 0.179], ["H", "2i", 0.3148, 0.9961, 0.1647], ["H", "2i", 0.3139, 0.2943, 0.9033], ["H", "2i", 0.3976, 0.155, 0.3307], ["H", "2i", 0.4372, 0.2593, 0.155], ["H", "2i", 0.3915, 0.5101, 0.1343], ["H", "2i", 0.3867, 0.8263, 0.4136], ["H", "2i", 0.4094, 0.666, 0.4484], ["O", "2i", 0.1271, 0.0579, 0.2573], ["O", "2i", 0.2137, 0.9141, 0.3545], ["O", "2i", 0.3586, 0.0965, 0.6526], ["N", "2i", 0.3212, 0.5173, 0.5265], ["N", "2i", 0.4555, 0.755, 0.4183], ["Cl", "2i", 0.3004, 0.9232, 0.8412]], "relaxed_in": "r²SCAN+rVV10", "before_relaxation": {"source": "a measured one from the Crystallography Open Database", "space_group": "P-1", "cell": {"a": 8.573, "b": 9.774, "c": 11.078, "alpha": 109.03, "beta": 100.77, "gamma": 103.81}, "sites": [["C", "2i", 0.0124, 0.4735, 0.2912], ["C", "2i", 0.0722, 0.9374, 0.3104], ["C", "2i", 0.0998, 0.1183, 0.6768], ["C", "2i", 0.1015, 0.5174, 0.8245], ["C", "2i", 0.1393, 0.2751, 0.672], ["C", "2i", 0.1387, 0.6291, 0.9523], ["C", "2i", 0.1692, 0.3983, 0.8095], ["C", "2i", 0.1979, 0.8922, 0.6787], ["C", "2i", 0.2105, 0.0427, 0.6706], ["C", "2i", 0.2398, 0.6239, 0.0617], ["C", "2i", 0.2508, 0.1747, 0.1512], ["C", "2i", 0.2553, 0.0808, 0.2272], ["C", "2i", 0.2701, 0.3942, 0.9212], ["C", "2i", 0.2887, 0.304, 0.618], ["C", "2i", 0.3045, 0.5061, 0.0468], ["C", "2i", 0.323, 0.43, 0.579], ["C", "2i", 0.3952, 0.2217, 0.6158], ["H", "2i", 0.0424, 0.2769, 0.6103], ["H", "2i", 0.0457, 0.3841, 0.2605], ["H", "2i", 0.0457, 0.5324, 0.6436], ["H", "2i", 0.0823, 0.8383, 0.6682], ["H", "2i", 0.094, 0.7087, 0.9636], ["H", "2i", 0.1101, 0.563, 0.3305], ["H", "2i", 0.1564, 0.1229, 0.0728], ["H", "2i", 0.233, 0.8309, 0.6073], ["H", "2i", 0.2408, 0.2699, 0.2044], ["H", "2i", 0.2641, 0.7002, 0.1456], ["H", "2i", 0.2849, 0.9925, 0.1803], ["H", "2i", 0.3153, 0.315, 0.9115], ["H", "2i", 0.3392, 0.1384, 0.313], ["H", "2i", 0.3524, 0.1939, 0.1257], ["H", "2i", 0.3713, 0.5012, 0.1208], ["H", "2i", 0.4056, 0.8197, 0.4171], ["H", "2i", 0.4295, 0.6864, 0.4461], ["O", "2i", 0.0894, 0.0308, 0.2464], ["O", "2i", 0.184, 0.8956, 0.3525], ["O", "2i", 0.3657, 0.1001, 0.6534], ["N", "2i", 0.3448, 0.5332, 0.5489], ["N", "2i", 0.4631, 0.7592, 0.4201], ["Cl", "2i", 0.3269, 0.9182, 0.8352]]}}, "values": {"formation_energy_eV_per_atom": -0.17, "energy_above_hull_meV_per_atom": 246, "cohesive_energy_eV_per_atom": 4.93, "band_gap_eV": 2.64, "gap_is_direct": true, "least_direct_gap_eV": 2.64, "density_g_per_cm3": 1.48, "volume_Å3_per_atom": 9.37, "magnetic_order": "none", "covalent_groups_of_non_metals_per_formula_unit": {"C17H17ClN2O3": 1}, "dimensions_of_bonding": 0, "is_polar": false, "nearest_neighbours_Å": {"H–N": 1.01, "C–H": 1.08, "C–N": 1.16, "C–O": 1.22, "C–C": 1.34, "C–Cl": 1.81}, "neighbours": {"C1 and C11": "3 H at 1.09 Å and 1 C at 1.50 Å", "C2": "2 O at 1.22 and 1.33 Å (123° apart) and 1 C at 1.48 Å", "C3, C4, C7 and C14": "3 C at 1.34 to 1.53 Å", "C5": "1 H at 1.09 Å and 3 C (1 at 1.50, 1 at 1.52 and 1 at 1.53 Å)", "C6, C10, C13 and C15": "1 H at 1.08 to 1.09 Å and 2 C at 1.39 Å (C–C–C 120 to 122°)", "C8": "2 H at 1.08 and 1.09 Å (111° apart), 1 C at 1.48 Å and 1 Cl at 1.81 Å (C–C–Cl 109°)", "C9": "2 C at 1.34 and 1.48 Å and 1 O at 1.38 Å", "C12": "2 H at 1.09 Å (108° apart), 1 O at 1.47 Å and 1 C at 1.50 Å (O–C–C 108°)", "C16": "1 N at 1.16 Å and 1 C at 1.39 Å (N–C–C 176°)", "C17": "1 N at 1.33 Å, 1 O at 1.36 Å and 1 C at 1.37 Å", "H1, H2, H3, H4, H5, H6, H7, H8, H9, H10, H11, H12, H13, H14 and H15": "1 C at 1.08 to 1.09 Å", "H16": "1 N at 1.01 Å, facing 1 O at 2.01 Å (N–H···O 164°)", "H17": "1 N at 1.02 Å, facing 1 N at 1.95 Å (N–H···N 173°)", "O1 and O3": "2 C at 1.33 to 1.47 Å (115 to 120° apart)", "O2": "1 C at 1.22 Å", "N1": "1 C at 1.16 Å", "N2": "2 H at 1.01 and 1.02 Å (120° apart) and 1 C at 1.33 Å", "Cl": "1 C at 1.81 Å"}, "lowest_mixture_of_other_formulas": [{"formula": "C", "share_of_atoms": 0.4}, {"formula": "NH3·H2O", "space_group": "Pbca", "share_of_atoms": 0.175, "formation_energy_eV_per_atom": -0.675}, {"formula": "H2O", "space_group": "R-3", "share_of_atoms": 0.15, "formation_energy_eV_per_atom": -1.067, "structure_is_from": "the Materials Project"}, {"formula": "NH4Cl", "space_group": "P-43m", "share_of_atoms": 0.15, "formation_energy_eV_per_atom": -0.706, "structure_is_from": "the Materials Project"}, {"formula": "CH4", "space_group": "I-43m", "share_of_atoms": 0.125, "formation_energy_eV_per_atom": -0.258, "structure_is_from": "the Materials Project"}], "energy_above_that_mixture_meV_per_atom": 246}, "measured": ["Measured at an unlisted temperature: a = 8.573 Å, b = 9.774 Å, c = 11.078 Å, α = 109.03°, β = 100.77° and γ = 103.81° (Acta Crystallographica E, 2007; COD 2216781). The relaxed volume is 8.2% smaller. In the measured cell, the relaxed fractional coordinates put the farthest atom 0.77 Å from its measured place."], "notes_on_the_results": {"notes": ["DFT reaches this structure both by itself and after a learned potential has taken the relaxation's first steps. No distortion of lower symmetry was looked for, except any that an order of spins or orbitals brings, so the crystal may be unstable against one.", "The crystal's relaxation moved far from the starting structure.", "Its volume ends 8% smaller than in the measured structure from which it began. The calculation leaves out thermal and zero-point expansion.", "The strongest bonds, judged by their lengths, form separate C₁₇H₁₇O₃N₂Cl groups, and the shortest contact between those is H–N at 1.95 Å. Between atoms other than H it is N–N at 2.96 Å.", "No moments survive from a start with parallel spins.", "The band gap is direct, at the zone-boundary point k = (0.5, −0.5, 0.5). The conduction bands are as low at a point near k = (−0.47, 0.13, 0.33), to within 0.01 eV. Here k is in the reciprocal axes of the conventional cell."]}, "run_times": {"relaxation_and_ground_state": ["The learned potential PET-MAD, first guess at the structure, which DFT may not use (80 atoms): 40 s on 4 vCPUs (Intel Xeon).", "r²SCAN+rVV10 single point, 2 runs (80 atoms, 12 k-points, spin-polarised): 18 to 26 s each on 16 vCPUs (AMD EPYC).", "r²SCAN+rVV10 relaxation, 5 runs (80 atoms): from 9 s (12 k-points, 2 steps) to 45 s (12 k-points, 15 steps) on 16 vCPUs, summing to 2.4 min.", "r²SCAN+rVV10 single point with band energies, 2 runs (80 atoms, 12 k-points): 21 s (bands at 70 k-points) and 33 s (bands at 81 k-points) on 16 vCPUs.", "Together these used 68 vCPU-minutes."]}}